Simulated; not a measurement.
{"formula": "Sc2CoSi2", "space_group": "C2/m", "property": "a calculation that gave no result", "of": {"calculation": "a search for hops in a learned potential", "settings": {"ion": "Sc", "by": "vacancy"}}, "method": {"name": "a search for hops in a learned potential, for the crystal as relaxed in r²SCAN", "program": "UPET 0.3.1, and the DFT code"}, "notes": ["The remaining notes are on the crystal's structure and ground state.", "r²SCAN puts the magnetic metals Cr, Fe and Co too low in energy beside many of their compounds, so one that has been made can seem unstable, most of all where that element is among its competing phases.", "r²SCAN can give a metal moments that are too large, or that the real one lacks, and can choose the wrong order."], "caution": "The crystal's structure or ground state is in some doubt; see the notes after the results.", "structure": {"cell": {"a": 9.822, "b": 3.961, "c": 9.418, "beta": 118.83}, "sites": [["Sc", "4i", 0.0009, 0, 0.3284], ["Sc", "4i", 0.1852, 0, 0.103], ["Co", "4i", 0.2728, 0, 0.6256], ["Si", "4i", 0.3543, 0, 0.432], ["Si", "4i", 0.4915, 0, 0.1256]], "relaxed_in": "r²SCAN", "starting_structure": "a calculated one from the Materials Project"}, "ground_state": {"method": "r²SCAN", "program": "dft", "energy_above_hull_meV_per_atom": 2, "magnetic_order": "ferrimagnetic", "kind_of_order_is_decided_in_this_method": false}, "notes_on_the_results": {"notes": ["No barrier is given for Sc by vacancies, since the lowest path that was found between Sc's own sites needs a hop of 3.42 Å, while Si's lie 2.72 Å from them, so that a cycle of jumps through those, which isn't tried, may be lower. So DFT had no sound path to calculate. The search ran in the learned potential PET-OMat, in a supercell of 60 atoms that repeats every 7.7 Å, with the crystal's lattice held. The vacancy and its saddles were then relaxed again in a cell of 300 atoms (15.9 Å), whose energies are given. The vacancy is lowest at Sc2. It is 0.27 eV higher at Sc1. Energies are counted from the vacancy's lowest form. The vacancy's lowest hops are one from Sc2 to Sc1, of 3.42 Å, with its saddle at 1.61 eV; one from Sc2 to Sc2, of 3.42 Å, at 1.73 eV; one from Sc2 to Sc2, of 3.19 Å in the ac plane, at 2.02 eV; one from Sc2 to Sc1, of 3.39 Å in the ac plane, at 2.50 eV; one from Sc2 to Sc2, of 3.96 Å along b, at 2.63 eV. Of 9 candidate hops, 7 were followed to a saddle. The search dropped 1 of the 9 beforehand, for lying over about 5 eV halfway or for sliding to another resting place. As the potential relaxes them, without DFT, the hops that it followed to a saddle cross the crystal along b at 1.61 eV, which fails a check and may be far off. That figure doesn't count as a value. Every barrier, place, length and energy here, but the perfect crystal's, comes from structures that the learned potential relaxed and DFT didn't. Within one search, any second potential only recalculates the energies, with no atom moved, and its figures aren't given here.", "The remaining notes are on the crystal's structure and ground state.", "The magnetic order is undecided, since the lowest states are too close to rank with confidence.", "In its magnetic order, a distortion shifts atoms by up to 0.01 Å, which is averaged out in the structure that is given."]}, "run_times": {"this_calculation": ["The learned potential PET-OMat, relaxations and nudged elastic bands for a vacancy's hops, then single points of the smaller cell in MACE-MPA-0 (59 atoms, at least 7 paths, minima and saddles relaxed again with 299 atoms): 2.2 min on 16 vCPUs (Intel Xeon)."]}}